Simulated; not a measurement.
{"material": "amorphous B₀.₆Si₀.₄O₁.₇ on monolayer MoS₂", "family": "amorphous insulators on monolayer channels", "design": {"channel": "MoS2", "host": "B", "guest": "Si", "share": 0.4, "nitrogen": 0}, "what": "one periodic stack of amorphous B₀.₆Si₀.₄O₁.₇ and monolayer MoS₂, with two interfaces", "formula": "Mo12B30H8O89S24Si20", "method": "A stack is periodic, with one perfect trigonal prismatic sheet of 12 formula units between the two faces of a film of the insulator. The film was melted and quenched alone by the learned potential PET-MAD, with every mass set to 25 u, and four hydrogens on each face, which extra anions balance (two H₂O in an oxide). Restraints kept it within 21 Å, the anions apart, and each hydrogen on an anion near its face. That potential, with D3's dispersion, laid the sheet on the film and set the stack's height. Then r²SCAN+rVV10 relaxed its atoms for up to about eight steps at Γ, and r²SCAN at one other k-point lined up the sheet and the film's middle by the potentials at their atoms. The insulator's edges are medians over 6 cells of the glass alone, which PET-MAD quenched and r²SCAN relaxed. They are from PBE0 with 1/ε∞ of exact exchange, in one snapshot of PET-MAD's zero-point and 300 K vibrations. The sheet is cut from the 2H crystal, as r²SCAN+rVV10 relaxes that. Its edges are the free sheet's in HSE06, each moved as spin–orbit coupling moves r²SCAN's. The code is our DFT code, but for the crystal, the spin–orbit shifts and the glass's ε∞, which are VASP's. VASP is version 6.6.1, in our patched build r9 for the channel, and its unpatched build for the permittivity. Stacks and cells of the glass are tested by their structures, with limits of our own, and those that fail are left out of the means. A stack fails if its film flew apart in the melt, if its film is polarised, if it holds a molecule of N₂, or if it partly crystallised. A cell of the glass fails for either of the last two reasons, and also counts as partly crystallised if neighbouring cations' bond-order vectors q₆ overlap by over 0.5 on average. One with a bond between two anions is also run in r²SCAN on 2×2×2 k-points, and fails unless it has a gap of at least 0.5 eV there. Any that fail several tests are counted under only one. The method's own check against measurements was made without these tests. A film counts as polarised if its ions' formal charges, such as −2 for O, add up to a dipole of over 15 e Å, or if its potential varies by over 1 eV with depth. That potential is r²SCAN's at the atoms, less the bulk glass's, averaged over each of six layers 3 Å deep, and without the part that the two surfaces share in the median of this design's films.", "check_against_measurements": {"summary": "This method failed its check, against 20 barriers for holes by photoemission on MoS₂ and WS₂ of one or more layers. A change of insulator was 1.31 eV off (root mean square), where 0.5 was allowed and predicting no change gives 1.28. The values were 1.0 eV off, and the worst, one each of TiO₂ and ZnO, 2.5 eV. Three changes of channel on silica were 0.95 eV off, against 0.57. Six conduction edges by internal photoemission were from 0.4 eV too low to 1.4 eV too high. These figures are from before hydrogen was tethered to the anions in the melt. The channel's gap, which the barrier for electrons subtracts, is unchecked, as are the density, the permittivity and the bonds.", "properties": {}}, "caveats": ["A stack has a gap if r²SCAN gives it over 0.3 eV at its one k-point. The others are averaged in, and the mean is unsound if they are the majority.", "By our own rule, a cell is partly crystallised if its cations' strongest Bragg peak is over half a perfect crystal's. Glassy ones have 0.15 to 0.4 of it, and some lie between.", "The hybrid's gaps of these glasses can miss those of real films by about 2 eV either way. Silica's is 9.9 eV against a measured 8.9 (Afanas'ev and Stesmans, 2000).", "The quick quench leaves defects in some films, such as molecules of water, or silicon with under four anions."], "caution": "Some of these results are doubtful; see the notes after them.", "this_stack": {"electron_barrier_ev": 3.624, "hole_barrier_ev": 4.777, "r2scan_gap_at_one_k_point_ev": 2.134}, "mean_of_all_stacks": {"electron_barrier_ev": 3.651, "hole_barrier_ev": 4.749, "percent_with_a_gap": 100.0}, "stacks_in_the_mean": "10 of 16", "partly_crystallised": false, "strongest_bragg_peak_of_the_cations": 0.191, "closest_pair_across_without_hydrogen": {"atoms": "S–O", "angstrom": 3.04}, "hydrogens_on_no_anion": 0, "oxygens_with_two_or_more_hydrogens": 0, "silicons_with_under_four_anions": 0, "quench_ps": 14.7, "structure_from_learned_potential": {"lattice_angstrom": [[11.0, 0.0, 0.0], [-5.5, 9.526, 0.0], [0.0, 0.0, 28.163]], "sites_fractional": [["Mo", 0.1783, 0.655, 0.0547], ["S", 0.8474, 0.3218, 0.0004], ["S", 0.8474, 0.3219, 0.1097], ["Mo", 0.345, 0.9897, 0.0552], ["S", 0.0114, 0.6555, 0.9996], ["S", 0.0132, 0.656, 0.1101], ["Mo", 0.1786, 0.1556, 0.0553], ["S", 0.8451, 0.8211, 0.0003], ["S", 0.8465, 0.8229, 0.1107], ["Mo", 0.3454, 0.4891, 0.0555], ["S", 0.013, 0.1557, 0.9998], ["S", 0.0124, 0.1558, 0.1105], ["Mo", 0.5127, 0.8213, 0.0548], ["S", 0.1797, 0.4887, 0.9998], ["S", 0.1787, 0.4898, 0.1103], ["Mo", 0.5121, 0.3234, 0.0558], ["S", 0.1784, 0.9893, 0.0001], ["S", 0.1785, 0.9894, 0.1104], ["Mo", 0.6786, 0.6555, 0.056], ["S", 0.3456, 0.3228, 0.0004], ["S", 0.3444, 0.3224, 0.1108], ["Mo", 0.8462, 0.9887, 0.0551], ["S", 0.5127, 0.6542, 0.0004], ["S", 0.5117, 0.6559, 0.1108], ["Mo", 0.6798, 0.1555, 0.0551], ["S", 0.3461, 0.8233, 0.0], ["S", 0.3458, 0.8223, 0.1097], ["Mo", 0.8458, 0.4888, 0.0552], ["S", 0.5128, 0.1573, 0.0003], ["S", 0.5127, 0.1559, 0.1105], ["Mo", 0.0123, 0.8222, 0.0552], ["S", 0.678, 0.49, 0.0008], ["S", 0.6795, 0.4892, 0.1111], ["Mo", 0.0136, 0.322, 0.0551], ["S", 0.6795, 0.9889, 0.9997], ["S", 0.6785, 0.9878, 0.1099], ["B", 0.7031, 0.5072, 0.6202], ["B", 0.3922, 0.6179, 0.8635], ["O", 0.0166, 0.1369, 0.4084], ["O", 0.2818, 0.2485, 0.2921], ["Si", 0.2694, 0.9492, 0.2623], ["B", 0.1757, 0.1493, 0.8475], ["Si", 0.1001, 0.9338, 0.8451], ["O", 0.0521, 0.9743, 0.5962], ["B", 0.8776, 0.8646, 0.7923], ["O", 0.755, 0.0113, 0.7604], ["B", 0.2278, 0.3883, 0.8188], ["Si", 0.9176, 0.2292, 0.6764], ["O", 0.4418, 0.6567, 0.4566], ["O", 0.7303, 0.2019, 0.5637], ["O", 0.3255, 0.9274, 0.3918], ["O", 0.7615, 0.8492, 0.8153], ["O", 0.7954, 0.7375, 0.3721], ["O", 0.9318, 0.6558, 0.2197], ["B", 0.6635, 0.1925, 0.719], ["O", 0.6073, 0.4562, 0.6563], ["O", 0.5368, 0.7029, 0.3686], ["O", 0.8382, 0.193, 0.3901], ["B", 0.1398, 0.7493, 0.571], ["Si", 0.0923, 0.0448, 0.5437], ["O", 0.7655, 0.3739, 0.8241], ["Si", 0.4045, 0.6004, 0.4019], ["O", 0.2679, 0.8462, 0.554], ["O", 0.0817, 0.3628, 0.3841], ["B", 0.2997, 0.3545, 0.2623], ["O", 0.7704, 0.345, 0.2074], ["O", 0.313, 0.5286, 0.8317], ["O", 0.9862, 0.6057, 0.8614], ["O", 0.2625, 0.5974, 0.3854], ["B", 0.976, 0.2302, 0.3948], ["O", 0.6723, 0.0282, 0.625], ["Si", 0.9842, 0.7572, 0.4967], ["O", 0.5645, 0.3543, 0.2772], ["B", 0.1249, 0.1206, 0.3927], ["O", 0.5536, 0.0772, 0.6992], ["O", 0.9534, 0.3146, 0.2599], ["Si", 0.3428, 0.3271, 0.4404], ["Si", 0.6963, 0.8001, 0.3887], ["B", 0.3108, 0.4701, 0.6071], ["B", 0.1149, 0.7048, 0.877], ["O", 0.5063, 0.5885, 0.6845], ["O", 0.2266, 0.4086, 0.569], ["O", 0.8404, 0.791, 0.2867], ["O", 0.3189, 0.5874, 0.6272], ["O", 0.2009, 0.6654, 0.898], ["O", 0.5903, 0.6909, 0.5216], ["O", 0.6885, 0.7963, 0.4466], ["Si", 0.5387, 0.2025, 0.2917], ["O", 0.4225, 0.0864, 0.2554], ["O", 0.6665, 0.5492, 0.5793], ["O", 0.0217, 0.7322, 0.4443], ["O", 0.6083, 0.9404, 0.8277], ["B", 0.0514, 0.2749, 0.2632], ["O", 0.1448, 0.9879, 0.2644], ["Si", 0.4784, 0.0686, 0.3902], ["O", 0.919, 0.7794, 0.6455], ["O", 0.2226, 0.8428, 0.217], ["O", 0.3901, 0.4149, 0.6245], ["O", 0.8983, 0.2277, 0.6196], ["O", 0.2732, 0.8716, 0.31], ["O", 0.4809, 0.3382, 0.4646], ["Si", 0.399, 0.6501, 0.6778], ["B", 0.7053, 0.932, 0.8014], ["O", 0.1087, 0.0478, 0.3512], ["B", 0.732, 0.0589, 0.3809], ["B", 0.7652, 0.1501, 0.6016], ["O", 0.2572, 0.1757, 0.5439], ["Si", 0.967, 0.661, 0.6474], ["O", 0.22, 0.2888, 0.849], ["O", 0.9722, 0.363, 0.8712], ["O", 0.0781, 0.0486, 0.8784], ["O", 0.8135, 0.8243, 0.578], ["O", 0.595, 0.0221, 0.383], ["B", 0.2354, 0.8472, 0.3568], ["O", 0.2876, 0.5934, 0.7213], ["O", 0.0153, 0.1418, 0.2789], ["B", 0.9262, 0.8599, 0.6075], ["O", 0.8165, 0.4954, 0.7504], ["B", 0.1243, 0.4988, 0.3944], ["B", 0.5741, 0.7161, 0.4752], ["B", 0.952, 0.5478, 0.737], ["Si", 0.1321, 0.1017, 0.2971], ["O", 0.0353, 0.155, 0.5312], ["O", 0.4267, 0.4456, 0.2432], ["O", 0.9153, 0.9277, 0.7489], ["O", 0.2175, 0.079, 0.8164], ["B", 0.3895, 0.9472, 0.5742], ["B", 0.5288, 0.2469, 0.4722], ["B", 0.0563, 0.6709, 0.4097], ["O", 0.4904, 0.0349, 0.5433], ["O", 0.0555, 0.926, 0.5041], ["O", 0.0076, 0.6404, 0.7006], ["O", 0.9645, 0.8277, 0.8148], ["O", 0.4052, 0.9565, 0.6224], ["Si", 0.1408, 0.4589, 0.7366], ["O", 0.4868, 0.8183, 0.6781], ["B", 0.742, 0.3754, 0.7771], ["Si", 0.53, 0.9706, 0.6562], ["O", 0.0325, 0.6901, 0.5388], ["Si", 0.7912, 0.2391, 0.2421], ["O", 0.2487, 0.1733, 0.4164], ["O", 0.3865, 0.4451, 0.3998], ["O", 0.7537, 0.0985, 0.2118], ["O", 0.2547, 0.3576, 0.4803], ["O", 0.8325, 0.5197, 0.6267], ["O", 0.6839, 0.1989, 0.2866], ["O", 0.0372, 0.5384, 0.4147], ["B", 0.8589, 0.0077, 0.7341], ["O", 0.6081, 0.2637, 0.5114], ["O", 0.7988, 0.2521, 0.7022], ["O", 0.5049, 0.1446, 0.4404], ["O", 0.6395, 0.2552, 0.7567], ["O", 0.0346, 0.5042, 0.7599], ["O", 0.111, 0.7128, 0.6176], ["Si", 0.878, 0.4391, 0.8668], ["B", 0.5522, 0.4513, 0.2515], ["O", 0.1069, 0.7379, 0.3672], ["O", 0.6695, 0.5648, 0.2334], ["Si", 0.1996, 0.2869, 0.5317], ["O", 0.1627, 0.3625, 0.7765], ["Si", 0.8218, 0.6488, 0.2586], ["B", 0.6082, 0.1642, 0.5401], ["O", 0.9108, 0.086, 0.6945], ["O", 0.1872, 0.3706, 0.2507], ["O", 0.4759, 0.7115, 0.8897], ["O", 0.8249, 0.5917, 0.3132], ["O", 0.7644, 0.958, 0.3691], ["O", 0.8162, 0.6812, 0.5023], ["O", 0.4866, 0.1674, 0.3461], ["Si", 0.7215, 0.6848, 0.5454], ["B", 0.8243, 0.7121, 0.328], ["O", 0.7805, 0.4157, 0.9133], ["B", 0.4996, 0.4852, 0.6557], ["O", 0.1605, 0.846, 0.8717], ["O", 0.0697, 0.3604, 0.6906], ["H", 0.033, 0.7185, 0.2214], ["H", 0.7569, 0.0243, 0.2288], ["H", 0.2889, 0.8211, 0.2028], ["H", 0.8432, 0.4425, 0.2062], ["H", 0.9233, 0.2643, 0.8782], ["H", 0.2895, 0.7427, 0.9085], ["H", 0.577, 0.8762, 0.8547], ["H", 0.6822, 0.3502, 0.9091]]}, "structure_after_r2scan": {"lattice_angstrom": [[11.0, 0.0, 0.0], [-5.5, 9.526, 0.0], [0.0, 0.0, 28.163]], "sites_fractional": [["Mo", 0.2129, 0.6385, 0.0625], ["S", 0.8805, 0.3045, 0.0077], ["S", 0.8816, 0.3049, 0.118], ["Mo", 0.38, 0.9727, 0.0629], ["S", 0.0456, 0.6382, 0.0074], ["S", 0.0471, 0.6383, 0.1182], ["Mo", 0.2134, 0.139, 0.0627], ["S", 0.8803, 0.8054, 0.0073], ["S", 0.8802, 0.8061, 0.1183], ["Mo", 0.3806, 0.4726, 0.0628], ["S", 0.0471, 0.139, 0.0071], ["S", 0.0467, 0.1387, 0.1183], ["Mo", 0.5469, 0.8051, 0.0625], ["S", 0.2139, 0.4724, 0.0071], ["S", 0.2138, 0.4725, 0.1182], ["Mo", 0.5466, 0.3053, 0.0633], ["S", 0.2132, 0.9721, 0.0073], ["S", 0.2132, 0.9731, 0.1181], ["Mo", 0.7133, 0.6393, 0.0629], ["S", 0.3807, 0.3057, 0.0075], ["S", 0.3796, 0.3056, 0.1185], ["Mo", 0.8803, 0.9722, 0.0625], ["S", 0.547, 0.6387, 0.0072], ["S", 0.5468, 0.6392, 0.1184], ["Mo", 0.7136, 0.1383, 0.0631], ["S", 0.3797, 0.8059, 0.0073], ["S", 0.38, 0.8053, 0.118], ["Mo", 0.8801, 0.4716, 0.0629], ["S", 0.5473, 0.1394, 0.0077], ["S", 0.5469, 0.1385, 0.1187], ["Mo", 0.0467, 0.8054, 0.0629], ["S", 0.7127, 0.4719, 0.008], ["S", 0.7136, 0.473, 0.1183], ["Mo", 0.0476, 0.3054, 0.0627], ["S", 0.7135, 0.9723, 0.0071], ["S", 0.7132, 0.9705, 0.1179], ["B", 0.6824, 0.5139, 0.6166], ["B", 0.3749, 0.6045, 0.8609], ["O", 0.0054, 0.1428, 0.4042], ["O", 0.2768, 0.2517, 0.2918], ["Si", 0.2697, 0.9562, 0.2631], ["B", 0.1736, 0.147, 0.8414], ["Si", 0.1023, 0.9328, 0.8398], ["O", 0.0501, 0.9805, 0.5914], ["B", 0.8784, 0.8605, 0.7862], ["O", 0.734, 0.9801, 0.7487], ["B", 0.2125, 0.3841, 0.814], ["Si", 0.9071, 0.2215, 0.6718], ["O", 0.4336, 0.6709, 0.4546], ["O", 0.7124, 0.2073, 0.5619], ["O", 0.3156, 0.9381, 0.3949], ["O", 0.7554, 0.8342, 0.8069], ["O", 0.7892, 0.7606, 0.372], ["O", 0.93, 0.6604, 0.2234], ["B", 0.6566, 0.1831, 0.7185], ["O", 0.5805, 0.4423, 0.6497], ["O", 0.5287, 0.7191, 0.3668], ["O", 0.8328, 0.2099, 0.3907], ["B", 0.123, 0.751, 0.5681], ["Si", 0.0809, 0.0491, 0.5384], ["O", 0.7693, 0.3753, 0.8244], ["Si", 0.3967, 0.6154, 0.3998], ["O", 0.2522, 0.8489, 0.552], ["O", 0.0787, 0.3722, 0.3817], ["B", 0.296, 0.3666, 0.2667], ["O", 0.7678, 0.3511, 0.2119], ["O", 0.2881, 0.5233, 0.8287], ["O", 0.0018, 0.6043, 0.8518], ["O", 0.2536, 0.6103, 0.3836], ["B", 0.9696, 0.2412, 0.3926], ["O", 0.6543, 0.0272, 0.621], ["Si", 0.9644, 0.759, 0.4938], ["O", 0.56, 0.3647, 0.2796], ["B", 0.1159, 0.1282, 0.3895], ["O", 0.5428, 0.0741, 0.6975], ["O", 0.9469, 0.3208, 0.2668], ["Si", 0.3292, 0.3404, 0.4377], ["Si", 0.6874, 0.8212, 0.3867], ["B", 0.2875, 0.4664, 0.6029], ["B", 0.1211, 0.706, 0.8726], ["O", 0.4897, 0.5836, 0.6778], ["O", 0.2029, 0.4084, 0.5646], ["O", 0.8428, 0.8073, 0.2866], ["O", 0.3018, 0.5868, 0.6224], ["O", 0.2001, 0.669, 0.8996], ["O", 0.5836, 0.7216, 0.5205], ["O", 0.6793, 0.8221, 0.4446], ["Si", 0.5325, 0.2125, 0.294], ["O", 0.4207, 0.0965, 0.2567], ["O", 0.6469, 0.5726, 0.5798], ["O", 0.9885, 0.7219, 0.4415], ["O", 0.5718, 0.8888, 0.8118], ["B", 0.0472, 0.2839, 0.2671], ["O", 0.142, 0.9912, 0.263], ["Si", 0.4667, 0.0823, 0.3933], ["O", 0.9118, 0.7902, 0.6425], ["O", 0.2262, 0.843, 0.2204], ["O", 0.3613, 0.405, 0.6203], ["O", 0.8824, 0.2226, 0.6152], ["O", 0.2739, 0.8868, 0.3128], ["O", 0.4644, 0.355, 0.4653], ["Si", 0.384, 0.6474, 0.6728], ["B", 0.6843, 0.8991, 0.7895], ["O", 0.1009, 0.0511, 0.3493], ["B", 0.723, 0.0777, 0.3815], ["B", 0.7476, 0.1498, 0.5983], ["O", 0.2428, 0.184, 0.5365], ["Si", 0.9499, 0.6648, 0.6442], ["O", 0.2136, 0.2851, 0.8423], ["O", 0.9877, 0.3574, 0.8589], ["O", 0.0766, 0.0454, 0.8724], ["O", 0.8082, 0.8454, 0.5768], ["O", 0.5874, 0.0405, 0.3889], ["B", 0.2292, 0.8602, 0.3587], ["O", 0.2737, 0.5894, 0.7164], ["O", 0.0119, 0.1463, 0.2766], ["B", 0.9219, 0.8728, 0.6049], ["O", 0.8004, 0.4846, 0.7488], ["B", 0.116, 0.5078, 0.3911], ["B", 0.5661, 0.7395, 0.4733], ["B", 0.9341, 0.5408, 0.7329], ["Si", 0.127, 0.1045, 0.295], ["O", 0.0159, 0.1534, 0.5271], ["O", 0.4241, 0.4633, 0.2496], ["O", 0.9202, 0.9291, 0.7435], ["O", 0.2187, 0.0777, 0.811], ["B", 0.3717, 0.9509, 0.5731], ["B", 0.5099, 0.2622, 0.4744], ["B", 0.0387, 0.674, 0.4071], ["O", 0.47, 0.0451, 0.543], ["O", 0.0428, 0.9292, 0.4991], ["O", 0.9834, 0.637, 0.6972], ["O", 0.9663, 0.8268, 0.8095], ["O", 0.388, 0.9573, 0.6213], ["Si", 0.1277, 0.4527, 0.7312], ["O", 0.4727, 0.8151, 0.6733], ["B", 0.7381, 0.3672, 0.7776], ["Si", 0.5147, 0.9691, 0.6537], ["O", 0.0167, 0.6947, 0.5355], ["Si", 0.7865, 0.2455, 0.2471], ["O", 0.2407, 0.187, 0.413], ["O", 0.3793, 0.4604, 0.3975], ["O", 0.749, 0.1045, 0.2176], ["O", 0.2304, 0.3643, 0.4752], ["O", 0.813, 0.5288, 0.6219], ["O", 0.6778, 0.2085, 0.2912], ["O", 0.024, 0.5429, 0.4101], ["B", 0.8515, 0.9948, 0.7261], ["O", 0.5846, 0.2774, 0.5148], ["O", 0.7901, 0.241, 0.7001], ["O", 0.4875, 0.1598, 0.443], ["O", 0.6394, 0.2414, 0.7588], ["O", 0.0201, 0.4973, 0.7533], ["O", 0.0928, 0.7109, 0.6144], ["Si", 0.8974, 0.438, 0.862], ["B", 0.5485, 0.4643, 0.2553], ["O", 0.0981, 0.7523, 0.3672], ["O", 0.6665, 0.5761, 0.2366], ["Si", 0.1774, 0.2898, 0.5263], ["O", 0.1514, 0.3579, 0.7707], ["Si", 0.8201, 0.6603, 0.2607], ["B", 0.588, 0.1739, 0.5405], ["O", 0.9045, 0.0783, 0.6873], ["O", 0.1837, 0.3858, 0.2583], ["O", 0.4685, 0.6917, 0.8864], ["O", 0.819, 0.6074, 0.3164], ["O", 0.7509, 0.9767, 0.3654], ["O", 0.7981, 0.6917, 0.5023], ["O", 0.4759, 0.1776, 0.3481], ["Si", 0.7088, 0.7069, 0.5449], ["B", 0.8212, 0.731, 0.3289], ["O", 0.831, 0.4131, 0.9149], ["B", 0.475, 0.4753, 0.6498], ["O", 0.1634, 0.8462, 0.8666], ["O", 0.0592, 0.3544, 0.6848], ["H", 0.0315, 0.7221, 0.2237], ["H", 0.7694, 0.0375, 0.2321], ["H", 0.2925, 0.8224, 0.2052], ["H", 0.8416, 0.4478, 0.2091], ["H", 0.9633, 0.2828, 0.8813], ["H", 0.2822, 0.7462, 0.9139], ["H", 0.5504, 0.8344, 0.841], ["H", 0.7528, 0.4276, 0.9203]]}, "definitions": "The barrier for holes is the channel's valence edge less the insulator's, and that for electrons is the insulator's conduction edge less the channel's. By our own rule, the glass's valence edge passes over one filled level for every 20 anions, which in oxides usually puts it 0.2 to 0.7 eV under the highest, and with nitrogen can put it further. Its conduction edge passes over up to as many empty levels that are spread over fewer than ten atoms.", "notes_on_the_results": {"caveats": ["The barriers rest on the dipoles of the film's faces, which the potential and the assumed amount of hydrogen set, and the standard errors leave that out. The potential feels no long-range field, and nothing keeps a film unpolarised. So a stack's barriers are for the film's middle, between faces whose own can differ by up to 1 eV in the stacks that count. An insulator that is grown on a sheet may meet it quite differently, and its screening of the sheet's gap isn't included."]}, "run_times": ["r²SCAN and HSE06 on the channel in our DFT code, 2 runs (3 to 12 atoms): 8 to 30 s each on 16 vCPUs (AMD EPYC, Intel Xeon).", "melt, quench and vibrations of the glass with PET-MAD, 6 runs (127 atoms): 986 to 2,256 s each on 4 vCPUs (AMD EPYC, Intel Xeon).", "r²SCAN relaxation of the glass in our DFT code, 6 runs (127 atoms): 187 to 671 s each on 16 vCPUs (AMD EPYC).", "levels of the glass in our DFT code, once with HSE06 and twice with dielectric-dependent PBE0, 6 runs (127 atoms): 265 to 367 s each on 16 vCPUs (AMD EPYC, Intel Xeon).", "melt and quench of the film with PET-MAD, 16 runs (147 atoms): 2,147 to 4,354 s each on 4 vCPUs (AMD EPYC).", "relaxation of the sheet on the film with PET-MAD and D3, 16 runs (183 atoms): 515 to 844 s each on 4 vCPUs (AMD EPYC).", "r²SCAN+rVV10 relaxation of the stack in our DFT code, 16 runs (183 atoms): 61 to 147 s each on 16 vCPUs (AMD EPYC, Intel Xeon)."]}